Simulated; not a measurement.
{"formula": "SrCa2(TeO3)3", "space_group": "P2_1", "property": "piezoelectric response", "method": {"name": "r²SCAN, from the Berry phases and stresses of strained cells, the Born charges and the vibrations at Γ, at 0 K", "program": "dft", "known_error": "In our tests of r²SCAN on three crystals like wurtzite, d₃₃ was 2 to 20% from the measured one, and a soft crystal's coefficients, or those whose electrons' and atoms' parts largely cancel, can be much further off."}, "notes": ["The coefficients are the independent ones of one domain, in Voigt's notation, with x along a and y in the plane of a and b. e is for a held strain, and d for a free crystal. Both change sign in the inverted crystal.", "The values leave out spin–orbit coupling.", "The remaining notes are on the crystal's structure and ground state.", "The gap in r²SCAN is typically 20 to 30% too narrow, by our tests."], "values": {"largest_longitudinal_e_C_per_m2": 0.18, "largest_longitudinal_d_pC_per_N": 4.9, "largest_shear_d_pC_per_N": 9.7, "size_of_hydrostatic_d_pC_per_N": 3.3, "largest_longitudinal_g_mV_m_per_N": 61.8, "largest_thickness_coupling_k2_percent": 0.7, "largest_shear_thickness_coupling_k2_percent": 2.3, "largest_clamped_film_e31f_C_per_m2": 0.26, "largest_harvesting_figure_GPa": 0.84, "e_C_per_m2": {"e14": 0.06, "e16": -0.09, "e21": -0.13, "e22": 0.14, "e23": -0.05, "e25": 0.06, "e34": -0.16, "e36": 0.07}, "d_pC_per_N": {"d14": 2.2, "d16": -5.6, "d21": -5.7, "d22": 2.3, "d23": 0.2, "d25": 2.2, "d34": -7.7, "d36": 3.5}, "elastic_constants_GPa": {"C11": 28.9, "C12": 16.4, "C13": 16.1, "C22": 95.6, "C23": 18.9, "C33": 70.2, "C44": 20.3, "C55": 15.9, "C66": 14.9, "C15": -2.3, "C25": 4.5, "C35": -5.3, "C46": -2.2}}, "structure": {"cell": {"a": 8.726, "b": 5.718, "c": 11.349, "beta": 109.95}, "sites": [["Sr", "2a", 0.0057, 0, 0.1392], ["Ca", "2a", 0.0205, 0.9427, 0.6155], ["Ca", "2a", 0.302, 0.9937, 0.9482], ["Te", "2a", 0.2585, 0.4967, 0.1712], ["Te", "2a", 0.3072, 0.9174, 0.4798], ["Te", "2a", 0.3325, 0.4389, 0.7534], ["O", "2a", 0.0773, 0.4323, 0.2172], ["O", "2a", 0.1598, 0.1483, 0.4845], ["O", "2a", 0.1629, 0.2394, 0.7538], ["O", "2a", 0.1714, 0.7312, 0.0522], ["O", "2a", 0.1819, 0.6822, 0.5158], ["O", "2a", 0.2038, 0.2553, 0.0514], ["O", "2a", 0.2358, 0.7094, 0.7911], ["O", "2a", 0.2655, 0.8826, 0.3095], ["O", "2a", 0.4633, 0.3389, 0.9137]], "relaxed_in": "r²SCAN", "starting_structure": "a calculated one from the Materials Project"}, "ground_state": {"method": "r²SCAN", "program": "dft", "energy_above_hull_meV_per_atom": 6, "magnetic_order": "none"}, "notes_on_the_results": {"notes": ["The longitudinal e is largest in size along (x, y, z) = (−0.52, −0.52, 0.67), at +0.18 C/m². Of that, +0.02 comes from the electrons with the atoms held, and +0.16 from the atoms' shifts, to which the vibration at 118 cm⁻¹ (53% Te and 39% O, by kinetic energy) gives +0.14.", "A plate's most nearly longitudinal thickness vibration has a coupling k² of up to 0.7%, with the plate's normal along (x, y, z) = (−0.77, 0.44, 0.46). Along it, the static permittivity with the cell held is 8.8, and the stiffness against stretching is 48 GPa. A shear thickness vibration's k² is up to 2.3%, with the normal along (x, y, z) = (−0.59, 0.00, 0.81). Its motion is along (x, y, z) = (0.00, 1.00, 0.00), with an e of 0.20 C/m² in size and a stiffness at zero field of 20.5 GPa. The static permittivity along that normal is 9.0.", "In a film that its substrate holds in the plane, the transverse coefficient e₃₁,f, which is the charge on its faces for a stretch in the plane, is up to 0.26 C/m² in size, with the film's normal along (x, y, z) = (−0.54, 0.43, 0.72). With that normal, e₃₁,f is +0.26 C/m² for a stretch along (x, y, z) = (0.18, 0.90, −0.40), against +0.02 for one across that. Of the +0.26, −0.04 comes from the electrons with the atoms held, and +0.30 from the atoms' shifts, to which the vibration at 711 cm⁻¹ (89% O and 10% Te, by kinetic energy) gives +0.15. The harvesting figure e₃₁,f²/ε is up to 0.84 GPa, with the normal along (x, y, z) = (−0.60, 0.42, 0.68), where the film's relative permittivity is 9.3.", "In size, the largest longitudinal d is 4.9 pC/N, along (x, y, z) = (−0.72, 0.54, 0.45). The largest voltage coefficient g of a plate with electrodes on its faces, which is d over the free crystal's permittivity, both along its normal, is 61.8 mV m/N, along (x, y, z) = (−0.79, 0.50, 0.35). The largest shear coefficient of any cut is 9.7 pC/N in size, with the field along (x, y, z) = (−0.57, 0.00, 0.82), and the shear in a plane that contains the field. The hydrostatic coefficient, which is the polarisation that an equal pressure on all sides gives, is 3.3 pC/N in size. For a field along the polar axis, in whichever sense gives the larger result, the least of the three principal strain coefficients is −2.3 pC/N."]}, "run_times": {"this_property": ["r²SCAN DFPT Γ-point phonons, permittivity and Born charges with their ground state (30 atoms, 24 k-points, further k-points of its own for the field's response): 2.4 min on 16 vCPUs (Intel Xeon).", "r²SCAN single point with Berry-phase polarisation, 9 runs (30 atoms, 45 k-points): 9 to 36 s each on 16 vCPUs, summing to 2.8 min.", "Together these used 84 vCPU-minutes."]}}